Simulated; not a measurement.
{"formula": "Sr2MnMoO6", "space_group": "I4/m", "property": "refractive index and optical absorption", "method": {"name": "r²SCAN+U by independent particles, moved to HSE06's gap, without excitons, local fields, phonons or spin–orbit coupling", "program": "dft", "known_error": "We have no test on magnets, and in our tests on 54 other crystals with direct gaps over 1.2 eV, it missed the refractive index measured below the gap by 3% on average."}, "notes": ["In a magnet one shift for all transitions is crude, and those within an ion's own shell, which colour many such crystals, are missing. Its magnetic order, with its orbitals, has less symmetry than the given structure, and so adds to any difference between polarisations. Domains, or warmth, would average that part out.", "The onsets share the error of HSE06's gap. In our tests on 44 magnetic insulators of 3d metals, HSE06 missed the measured gap, mostly an edge of absorption, by 0.7 eV on average, and was usually too wide.", "The remaining notes are on the crystal's structure and ground state.", "In our tests on oxides of divalent Mn or Ni, the gap in r²SCAN with a U was mostly too narrow, by up to 1.8 eV.", "r²SCAN+U can choose the wrong magnetic order, or give one to a crystal that really has none."], "caution": "Some of these results are doubtful; see the notes after them.", "structure": {"cell": {"a": 5.613, "c": 8.129}, "sites": [["Sr", "4d", 0, 0.5, 0.25], ["Mn", "2a", 0, 0, 0], ["Mo", "2b", 0, 0, 0.5], ["O", "4e", 0, 0, 0.2634], ["O", "8h", 0.2132, 0.3144, 0]], "relaxed_in": "r²SCAN+U (U = 1.7 eV on Mn and 2.7 eV on Mo)", "starting_structure": "a calculated one from the Materials Project"}, "values": {"refractive_index_at_long_wavelengths": 2.3, "electronic_permittivity": 5.29, "refractive_index_at_589_nm": 2.61, "refractive_index_at_589_nm_by_polarisation": {"across c": 2.69, "along c": 2.46}, "birefringence_at_long_wavelengths": 0.072, "birefringence_at_589_nm": 0.26, "abbe_number": null, "onset_of_direct_absorption_at_1_per_μm_eV": 2.08, "onset_above_band_gap_eV": 0.25, "onset_of_direct_absorption_at_10_per_μm_eV": 2.42, "direct_absorption_at_589_nm_per_μm": 1.1, "efficiency_of_an_ideal_solar_cell_0.5_μm_thick_by_direct_absorption_percent": 18.3}, "ground_state": {"method": "r²SCAN+U", "program": "dft", "energy_above_hull_meV_per_atom": 0, "magnetic_order": "antiferromagnetic"}, "notes_on_the_results": {"notes": ["Every transition is moved up by 0.77 eV, which makes the least direct gap 1.95 eV, as in HSE06. The band gap in HSE06 is 1.83 eV, and without phonons nothing is absorbed between the two.", "The transition across r²SCAN+U's least direct gap is forbidden or nearly so: its Kane energy 2|p|²/m is under 0.01 eV. The first transition at that point whose mean Kane energy is 1 eV or more lies 2.45 eV higher.", "Some polarisation reaches 1 per μm at 1.99 eV, and at 2.17 eV all of them do, a spread of 0.18 eV. By axis, it is first reached at 2.02 eV across c and 2.17 eV along c.", "Up to 9 eV, the mean ε₂, smoothed by 0.1 eV, has peaks of 3.1 at 2.6 eV, 3.7 at 4.0 eV, 8.4 at 5.0 eV and 3.4 at 6.4 eV.", "Light of 589 nm lies above the direct gap, so the index there is the real part of a complex one, which we haven't tested and which can change fast with the wavelength. The mean index rises by 0.0140 from 656 to 486 nm, for an Abbe number of 115.9, which doesn't count, since the crystal absorbs at or near those wavelengths.", "Sunlight (AM1.5G) offers 18.7 mA/cm² above the band gap of 1.83 eV, of which a film 500 nm thick on a mirror, with no reflection at its front, absorbs 13.0 by direct transitions. With only the radiative loss of a perfect absorber with that gap, a film's efficiency would be 18.3%.", "The order of its spins splits polarisations that the given structure makes alike, so the spread of the onsets is unsure, and the birefringence may owe something to that order.", "The remaining notes are on the crystal's structure and ground state.", "The crystal's relaxation began in space group P4/m with 20 atoms in the primitive cell, and ended within 0.03 Å of the higher symmetry of space group I4/m."]}, "run_times": {"this_property": ["HSE06 single point with band energies (40 atoms, 18 k-points, bands at 8 k-points, spin-polarised): 1.8 min on 32 vCPUs (Intel Xeon).", "r²SCAN+U single point with independent-particle optics (40 atoms, 96 k-points, 363 bands, k·p interpolation between the k-points, spin-polarised): 6.7 min on 16 vCPUs (Intel Xeon).", "r²SCAN+U single point with independent-particle optics (40 atoms, 96 k-points, 1 k-point for the optics, 131 empty bands, spin-polarised): 63 s on 16 vCPUs (AMD EPYC).", "Together these used 3.0 vCPU-hours."]}}